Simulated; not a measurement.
{"series": "Ions by the loss of F from GaF₃₋ₙIₙ, in the gas", "what_changes": "the number of F ligands that I replaces, n", "about": "These values are gathered from the members' own records, and the series may have further members that aren't given here. A pair of members is compared in the methods that have both. The methods disagree on it if two put it in opposite orders, each by more than any stated margin, and it's otherwise too close to tell if one is within that margin. Signs are counted likewise. A percentage is null where the mean size is within the margin. Agreement between methods doesn't show that they're right.", "quantities": [{"quantity": "the threshold at 0 K of dissociative attachment, with the electron on what is lost, in eV", "methods_and_checks": ["A threshold is the least energy that an electron has to bring for the parts at rest, with no barrier or resonance calculated, and a negative one means that the step gives out energy. Single points in PySCF, in a triple-zeta basis with diffuse functions (quadruple zeta for CCSD(T)), on ωB97X-D3(BJ) structures, with a shared spin–orbit shift and, unless the value is vertical, zero-point energy. A member may never have been made. Each ion has the lowest form that any start reached. Other isomers weren't searched for, and may lie lower. Thresholds of attachment aren't checked against measurements."], "members": [{"member": "e⁻ + GaF3 → GaF2 + F⁻", "ωB97M-V": 1.74, "PBE0-D3(BJ)": 1.73, "r²SCAN-D4": 1.75, "B2GP-PLYP-D3(BJ)": 1.78, "CCSD(T)": 1.91}, {"member": "e⁻ + GaF2I → GaFI + F⁻", "ωB97M-V": 1.7, "PBE0-D3(BJ)": 1.68, "r²SCAN-D4": 1.72, "B2GP-PLYP-D3(BJ)": 1.73, "CCSD(T)": 1.85}, {"member": "e⁻ + GaFI2 → GaI2 + F⁻", "ωB97M-V": 1.69, "PBE0-D3(BJ)": 1.64, "r²SCAN-D4": 1.7, "B2GP-PLYP-D3(BJ)": 1.68, "CCSD(T)": 1.8}], "agreement": {"margin": 0.05, "all methods": {"on_each_member's_sign": {"agree": 3, "disagree": 0}, "on_each_pair's_order": {"agree": 0, "disagree": 0, "too_close_to_tell": 3}}, "PBE0-D3(BJ) against ωB97M-V": {"on_each_member's_sign": {"agree": 3, "disagree": 0}, "on_each_pair's_order": {"agree": 0, "disagree": 0, "too_close_to_tell": 3}, "mean_difference": -0.0267, "mean_absolute_difference_as_percent_of_the_mean_size": 1.6, "mean_absolute_difference_in_changes_between_members_as_percent_of_their_mean_size": null}, "r²SCAN-D4 against ωB97M-V": {"on_each_member's_sign": {"agree": 3, "disagree": 0}, "on_each_pair's_order": {"agree": 0, "disagree": 0, "too_close_to_tell": 3}, "mean_difference": 0.0133, "mean_absolute_difference_as_percent_of_the_mean_size": 0.8, "mean_absolute_difference_in_changes_between_members_as_percent_of_their_mean_size": null}, "B2GP-PLYP-D3(BJ) against ωB97M-V": {"on_each_member's_sign": {"agree": 3, "disagree": 0}, "on_each_pair's_order": {"agree": 0, "disagree": 0, "too_close_to_tell": 3}, "mean_difference": 0.02, "mean_absolute_difference_as_percent_of_the_mean_size": 1.6, "mean_absolute_difference_in_changes_between_members_as_percent_of_their_mean_size": null}, "CCSD(T) against ωB97M-V": {"on_each_member's_sign": {"agree": 3, "disagree": 0}, "on_each_pair's_order": {"agree": 0, "disagree": 0, "too_close_to_tell": 3}, "mean_difference": 0.143, "mean_absolute_difference_as_percent_of_the_mean_size": 8.4, "mean_absolute_difference_in_changes_between_members_as_percent_of_their_mean_size": null}}}, {"quantity": "the threshold at 0 K of dissociative ionisation, in eV", "methods_and_checks": ["A threshold is the least energy that an electron has to bring for the parts at rest, with no barrier or resonance calculated, and a negative one means that the step gives out energy. Single points in PySCF, in a triple-zeta basis with diffuse functions (quadruple zeta for CCSD(T)), on ωB97X-D3(BJ) structures, with a shared spin–orbit shift and, unless the value is vertical, zero-point energy. A member may never have been made. Each ion has the lowest form that any start reached. Other isomers weren't searched for, and may lie lower. The check that follows covers only the members that are marked as within it. On 16 measured thresholds of dissociative ionisation (of halomethanes, three hydrides and three carbonyls), ωB97M-V is off by a mean of 0.25 eV (2.1%), which passes the limit of 3% that was set beforehand, as do its trends."], "members": [{"member": "e⁻ + GaF3 → GaF2⁺ + F + 2 e⁻", "ωB97M-V": 14.33, "PBE0-D3(BJ)": 14.25, "r²SCAN-D4": 14.42, "B2GP-PLYP-D3(BJ)": 14.37, "CCSD(T)": 14.48}, {"member": "e⁻ + GaF2I → GaFI⁺ + F + 2 e⁻", "ωB97M-V": 13.17, "PBE0-D3(BJ)": 13.06, "r²SCAN-D4": 13.26, "B2GP-PLYP-D3(BJ)": 13.15, "CCSD(T)": 13.26}, {"member": "e⁻ + GaFI2 → GaI2⁺ + F + 2 e⁻", "ωB97M-V": 12.44, "PBE0-D3(BJ)": 12.29, "r²SCAN-D4": 12.49, "B2GP-PLYP-D3(BJ)": 12.34, "CCSD(T)": 12.47}], "agreement": {"margin": 0.05, "all methods": {"on_each_member's_sign": {"agree": 3, "disagree": 0}, "on_each_pair's_order": {"agree": 3, "disagree": 0}}, "PBE0-D3(BJ) against ωB97M-V": {"on_each_member's_sign": {"agree": 3, "disagree": 0}, "on_each_pair's_order": {"agree": 3, "disagree": 0}, "mean_difference": -0.113, "mean_absolute_difference_as_percent_of_the_mean_size": 0.9, "mean_absolute_difference_in_changes_between_members_as_percent_of_their_mean_size": 3.7}, "r²SCAN-D4 against ωB97M-V": {"on_each_member's_sign": {"agree": 3, "disagree": 0}, "on_each_pair's_order": {"agree": 3, "disagree": 0}, "mean_difference": 0.0767, "mean_absolute_difference_as_percent_of_the_mean_size": 0.6, "mean_absolute_difference_in_changes_between_members_as_percent_of_their_mean_size": 2.1}, "B2GP-PLYP-D3(BJ) against ωB97M-V": {"on_each_member's_sign": {"agree": 3, "disagree": 0}, "on_each_pair's_order": {"agree": 3, "disagree": 0}, "mean_difference": -0.0267, "mean_absolute_difference_as_percent_of_the_mean_size": 0.4, "mean_absolute_difference_in_changes_between_members_as_percent_of_their_mean_size": 7.4}, "CCSD(T) against ωB97M-V": {"on_each_member's_sign": {"agree": 3, "disagree": 0}, "on_each_pair's_order": {"agree": 3, "disagree": 0}, "mean_difference": 0.09, "mean_absolute_difference_as_percent_of_the_mean_size": 0.7, "mean_absolute_difference_in_changes_between_members_as_percent_of_their_mean_size": 6.3}}}, {"quantity": "the threshold at 0 K of dissociative attachment, with the electron on what remains, in eV", "methods_and_checks": ["A threshold is the least energy that an electron has to bring for the parts at rest, with no barrier or resonance calculated, and a negative one means that the step gives out energy. Single points in PySCF, in a triple-zeta basis with diffuse functions (quadruple zeta for CCSD(T)), on ωB97X-D3(BJ) structures, with a shared spin–orbit shift and, unless the value is vertical, zero-point energy. A member may never have been made. Each ion has the lowest form that any start reached. Other isomers weren't searched for, and may lie lower. Thresholds of attachment aren't checked against measurements."], "members": [{"member": "e⁻ + GaF3 → GaF2⁻ + F", "ωB97M-V": 2.14, "PBE0-D3(BJ)": 2.16, "r²SCAN-D4": 2.27, "B2GP-PLYP-D3(BJ)": 2.3, "CCSD(T)": 2.35}, {"member": "e⁻ + GaF2I → GaFI⁻ + F", "ωB97M-V": 1.92, "PBE0-D3(BJ)": 1.92, "r²SCAN-D4": 2.07, "B2GP-PLYP-D3(BJ)": 2.07, "CCSD(T)": 2.09}, {"member": "e⁻ + GaFI2 → GaI2⁻ + F", "ωB97M-V": 1.81, "PBE0-D3(BJ)": 1.79, "r²SCAN-D4": 1.96, "B2GP-PLYP-D3(BJ)": 1.95, "CCSD(T)": 1.95}], "agreement": {"margin": 0.05, "all methods": {"on_each_member's_sign": {"agree": 3, "disagree": 0}, "on_each_pair's_order": {"agree": 3, "disagree": 0}}, "PBE0-D3(BJ) against ωB97M-V": {"on_each_member's_sign": {"agree": 3, "disagree": 0}, "on_each_pair's_order": {"agree": 3, "disagree": 0}, "mean_difference": 0.0, "mean_absolute_difference_as_percent_of_the_mean_size": 0.7, "mean_absolute_difference_in_changes_between_members_as_percent_of_their_mean_size": 12.1}, "r²SCAN-D4 against ωB97M-V": {"on_each_member's_sign": {"agree": 3, "disagree": 0}, "on_each_pair's_order": {"agree": 3, "disagree": 0}, "mean_difference": 0.143, "mean_absolute_difference_as_percent_of_the_mean_size": 7.3, "mean_absolute_difference_in_changes_between_members_as_percent_of_their_mean_size": 6.1}, "B2GP-PLYP-D3(BJ) against ωB97M-V": {"on_each_member's_sign": {"agree": 3, "disagree": 0}, "on_each_pair's_order": {"agree": 3, "disagree": 0}, "mean_difference": 0.15, "mean_absolute_difference_as_percent_of_the_mean_size": 7.7, "mean_absolute_difference_in_changes_between_members_as_percent_of_their_mean_size": 6.1}, "CCSD(T) against ωB97M-V": {"on_each_member's_sign": {"agree": 3, "disagree": 0}, "on_each_pair's_order": {"agree": 3, "disagree": 0}, "mean_difference": 0.173, "mean_absolute_difference_as_percent_of_the_mean_size": 8.9, "mean_absolute_difference_in_changes_between_members_as_percent_of_their_mean_size": 21.2}}}]}